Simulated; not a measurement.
{"material": "amorphous Hf₆₈Al₁₇Si₁₅ oxynitride with 50% N", "nominal_atomic_percent": {"Al": 6.71, "Hf": 26.86, "N": 30.25, "O": 30.25, "Si": 5.92}, "how_its_cells_were_made": "The learned potential PET-MAD-S 1.6 cooled 6 melts of about 102 atoms (starting temperature 4300 to 4500 K) at 94 to 98 K/ps, with its pressure corrected to DFT's, to 45% of their starting temperature, and then to 300 K in a few ps. VASP, in r²SCAN+rVV10 without spin, then relaxed each glass's atoms and volume at 0 K. Springs kept the hot anions from pairing. So fast a quench leaves more disorder than a real glass has, and the composition may really crystallise or unmix.", "cell": "Number 5 of 6. One cell's values scatter about the glass's.", "atoms_in_the_cell": {"Al": 7, "Hf": 28, "N": 31, "O": 32, "Si": 6}, "structure": {"method": "A learned potential's quench, last relaxed in r²SCAN+rVV10 by our DFT code.", "cubic_cell_side_angstrom": 10.904, "positions_angstrom": {"Al": [[1.75, 10.02, 3.59], [5.1, 9.17, 8.63], [6.38, 1.94, 8.22], [7.97, 7.65, 7.87], [4.32, 0.82, 10.38], [5.8, 3.25, 0.1], [4.9, 7.99, 4.49]], "Hf": [[10.05, 10.9, 9.93], [4.24, 0.02, 6.04], [1.29, 9.02, 0.55], [6.58, 0.11, 0.91], [10.53, 5.38, 6.41], [9.67, 6.49, 10.28], [7.78, 8.68, 2.66], [3.13, 2.73, 8.61], [0.15, 8.21, 8.06], [7.88, 10.82, 6.56], [8.98, 3.13, 0.84], [8.02, 3.14, 5.92], [7.84, 6.51, 5.09], [10.8, 6.96, 2.53], [6.62, 6.93, 0.01], [0.81, 1.41, 1.25], [10.31, 3.95, 3.59], [4.98, 2.89, 5.7], [9.4, 0.61, 3.66], [2.87, 8.25, 6.39], [10.58, 3.63, 9.16], [2.1, 5.56, 8.47], [10.02, 8.82, 5.26], [0.29, 2.1, 6.37], [3.66, 1.88, 2.64], [5.83, 5.28, 8.28], [1.72, 4.85, 0.93], [2.44, 5.25, 4.67]], "N": [[3.62, 6.85, 5.09], [6.23, 8.89, 1.25], [0.41, 7.21, 0.44], [3.38, 8.73, 0.43], [3.9, 4.65, 7.97], [5.17, 3.76, 1.81], [6.62, 3.05, 4.4], [10.38, 1.98, 10.42], [2.6, 0.97, 9.78], [5.07, 7.45, 9.41], [4.81, 6.73, 1.17], [9.23, 7.58, 3.68], [0.87, 9.7, 9.33], [10.83, 4.9, 1.85], [3.48, 9.91, 7.86], [10.12, 2.14, 2.47], [8.91, 4.76, 5.0], [9.22, 1.48, 5.52], [10.83, 5.91, 8.49], [6.53, 3.58, 7.29], [10.78, 10.5, 0.84], [0.8, 3.4, 4.95], [4.8, 0.93, 1.27], [5.05, 2.37, 9.55], [2.15, 0.5, 2.49], [6.11, 1.0, 6.51], [5.68, 10.56, 9.83], [9.22, 4.51, 10.34], [9.24, 7.16, 6.47], [6.99, 9.25, 7.95], [8.0, 0.92, 8.48]], "O": [[8.19, 10.2, 10.51], [1.57, 4.03, 9.97], [7.25, 2.18, 0.47], [9.73, 9.77, 7.04], [5.83, 5.49, 3.39], [0.03, 10.39, 4.19], [6.69, 6.53, 6.79], [1.28, 3.3, 7.74], [1.63, 5.63, 6.47], [1.21, 8.53, 2.69], [8.3, 9.9, 4.72], [6.1, 4.91, 10.35], [2.19, 7.54, 8.22], [7.63, 6.51, 9.2], [7.98, 10.72, 2.38], [4.35, 1.25, 4.42], [2.24, 2.99, 1.48], [9.77, 3.52, 7.24], [0.86, 8.29, 6.12], [8.38, 7.24, 1.02], [2.99, 5.46, 2.51], [3.71, 3.74, 4.43], [1.21, 0.6, 7.41], [7.96, 4.16, 2.31], [3.6, 1.86, 6.91], [2.82, 6.06, 10.44], [6.59, 7.84, 4.02], [4.94, 9.02, 5.92], [0.49, 5.94, 4.21], [4.19, 8.84, 3.12], [9.37, 8.2, 9.12], [2.63, 9.93, 5.12]], "Si": [[2.1, 10.73, 8.6], [3.87, 7.26, 10.6], [4.62, 5.37, 2.21], [7.25, 10.44, 9.17], [6.5, 3.97, 3.01], [4.61, 8.52, 1.62]]}}, "density": {"method": "The volume that VASP's r²SCAN+rVV10 gave after the learned potential's quench.", "known_error": "It was 4% from the measured density (root mean square) in 45 oxide glasses and dense films.", "g_per_cm3": 8.07}, "thermal_conductivity": {"method": "Calculated by the harmonic theory of Allen and Feldman, in r²SCAN+rVV10 without spin, by our plane-wave PAW DFT code. That relaxed the cell's atoms again at its volume, to 0.003 eV/Å, and found its force constants by perturbation theory, at 500 eV and Γ. They were interpolated to 4×4×4 wavevectors, with the long-ranged forces of the Born charges. A mode's diffusivity sums its couplings to the others by the heat flux, and we gave that sum's delta function a Gaussian's standard deviation of 1.2 meV, which is four spacings of the lower half of the modes. The modes have Bose–Einstein statistics, and the structure is frozen at every temperature. Anharmonicity, the long free paths of sound waves, any electrons' heat and a film's interfaces are left out.", "known_error": "It usually reads low, and it failed its check on films. For about 55 bulk oxide glasses at room temperature, it gave a median 0.8 of the measured value, and 0.65 to 1.1 for eight in ten. About a quarter of those were measured as diffusivities, which we multiplied by our own heat capacities. For 19 oxide and nitride films the median was 0.8 too, but that range was 0.5 to 1.6, and it predicted the changes between one laboratory's films no better than assuming none. In–Zn and In–Ga–Zn oxides read 0.45 to 0.75, and no oxide of Hf or Zr could be checked. Other temperatures are nearly unchecked, and the cold values can be much lower still, as Si₃N₄'s was at 100 K.", "at_300_k_w_per_m_k": 0.728, "along_x_y_and_z_at_300_k_w_per_m_k": [0.702, 0.737, 0.744], "by_temperature_w_per_m_k": {"100 K": 0.34, "150 K": 0.473, "200 K": 0.581, "250 K": 0.665, "300 K": 0.728, "400 K": 0.81, "500 K": 0.857, "600 K": 0.886}}, "dielectric_response": {"method": "Perturbation theory in r²SCAN+rVV10 by our DFT code, on a shifted 2×2×2 mesh, with the ions' part from the harmonic modes at Γ. One soft mode can dominate that part in a cell.", "known_error": "These weren't themselves checked against measurements. In 356 oxide cells both constants were a median 2% above those of a method in VASP, whose static constant erred by about 25% against measured oxides. That one was 1.6 to 1.8 times too high for five of nine films with much La or Zr, and only 0.4 to 0.6 of the four highest measured constants, those of Nb₂O₅, SrTa₂O₆, LaLuO₃ and a bismuth borate.", "electronic_dielectric_constant": 5.16, "static_dielectric_constant": 18.7, "mean_born_charges_e": {"Al": 2.9, "Hf": 4.78, "N": -3.0, "O": -2.52, "Si": 3.25}}, "run_times": ["r²SCAN+rVV10 relaxation, perturbation theory with a field and Allen–Feldman sums in our DFT code (104 atoms): 893 s on 16 vCPUs (AMD EPYC)."]}